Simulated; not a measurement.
{"material": "amorphous Sb₃₉Ge₁₇Te₄₄", "family": "selector and phase-change alloys", "design": {"base": "Te", "second": "Sb", "second_percent": 39, "third": "Ge", "third_percent": 17, "fourth": null, "fourth_percent": 0}, "nominal_atomic_percent": {"Ge": 17.0, "Sb": 39.0, "Te": 44.0}, "method": "A learned potential (a NEP) cooled 6 melts of about 100 atoms (starting temperature 1200 K) at 0.7 to 2.1 K/ps, under 0.3 GPa, and another, PET-MAD, annealed them. r²SCAN+rVV10 then relaxed each glass's atoms and volume at 0 K. The melts were cooled under a load, which was chosen to bring six trial glasses near their measured densities. So fast a quench leaves more disorder than a real glass has, and the composition may really crystallise or unmix. The cells were relaxed in r²SCAN+rVV10 at one k-point, without spin, first by VASP and then more tightly by our DFT code, which moved a cell's atoms by up to 2.15 Å. The density, the neighbours, the spectrum and HSE06's levels are our DFT code's, of the cells as it left them. The moduli, the formation energy and any dielectric constant are VASP's, of the cells as VASP had left them. A cell counts as relaxed if no force is over 0.15 eV/Å. A learned potential proposes how the ions follow a strain or a field, and directions in which it slides are pinned. That can leave one cell's modulus a fifth too high. The moduli are Voigt's averages, an upper bound. Neighbours are counted within 0.4 Å of the sum of their covalent radii but not across four-membered rings, and their means are over the atoms. The mean bond length averages each kind of bond's median. The formation energy is from the elements' crystals and molecules, whose runs had their own cutoff and k-meshes, with no correction. The electrons' responses are plain r²SCAN's. The spectrum is our DFT code's, of independent electrons on a 2×2×2 mesh, with the empty bands raised by HSE06's shift. Tauc's line is fitted where α is 100,000 to 400,000 per cm. The index is at 1550 nm, from that spectrum alone. The index leaves out the defects' absorption, below the Tauc gap or under 0.25 eV in r²SCAN. A nearly gapless cell's index can be a fifth from the others'. The gap between a cell's HSE06 levels is left out where its gap at Γ in r²SCAN+rVV10 is under 0.25 eV, as such a cell may have a lower state with spin. In plain r²SCAN the mean gap of the cells whose HSE06 gaps are given is 0.38 eV at Γ, but 0.20 eV on the spectrum's mesh, so a gap at Γ can overstate a cell's band gap.", "check_against_measurements": {"summary": "Against measurements on chalcogenide films and glasses, this method's mean error, and its root-mean-square error in a change, were: density 3% low and 4% (32 cases, and 1 with no value); Young's modulus 14% low and 20% (32 cases); index 7% high and 11% (18 cases); dielectric constant κ 4% high and 24% (8 cases, and 2 with no value); Tauc gap 22% low and 29% (27 cases). Over amorphous materials of all sorts, they were 1% high and 2% for 50 bond lengths, and 1% high and 13% for 53 coordination numbers. Between like materials the Tauc gap did no better than predicting no change. There were too few cases to judge dielectric constant κ. No formation energy or thermal conductivity was compared. The check didn't have our DFT code's relaxation, spectra and levels, so the errors with those are untested.", "properties": {"density": {"bar": "met", "least_change_taken_as_resolved": "10%"}, "Young's modulus": {"bar": "missed, with an error in a change of 20%, against a bar of 13% and 44% for predicting no change", "least_change_taken_as_resolved": "22%"}, "refractive index": {"bar": "missed, with an error in a change of 11%, against a bar of 3.5% and 22% for predicting no change", "least_change_taken_as_resolved": "13%"}, "mean bond length": {"bar": "missed, with an error in a change of 2.7% among films, against a bar of 2% and 22% for predicting no change", "least_change_taken_as_resolved": "4%"}, "mean coordination number": {"bar": "missed, with an error in a change of 13% (15% among films), against a bar of 10% and 69% for predicting no change", "least_change_taken_as_resolved": "17%"}}, "failed": {"Tauc gap, between like materials": "an error in a change of 29%, against a bar of 9% and 24% for predicting no change"}}, "density_g_per_cm3": {"mean": 5.841, "standard_error": 0.019, "cells": 4}, "youngs_modulus_gpa": null, "refractive_index": {"mean": 5.285, "standard_error": 0.07, "cells": 4}, "tauc_gap_ev": {"mean": 0.412, "standard_error": 0.054, "cells": 4}, "mean_coordination": {"mean": 2.865, "standard_error": 0.024, "cells": 4}, "mean_bond_length_angstrom": {"mean": 2.818, "standard_error": 0.008, "cells": 4}, "formation_energy_ev_per_atom": {"mean": 0.054, "standard_error": 0.002, "cells": 4}, "reuss_lower_bound_on_youngs_modulus_gpa": null, "neighbours": {"Ge": {"Ge": {"number": 0.324, "median_distance_angstrom": 2.541}, "Sb": {"number": 0.765, "median_distance_angstrom": 2.727}, "Te": {"number": 2.456, "median_distance_angstrom": 2.705}}, "Sb": {"Ge": {"number": 0.333, "median_distance_angstrom": 2.727}, "Sb": {"number": 1.436, "median_distance_angstrom": 2.913}, "Te": {"number": 1.455, "median_distance_angstrom": 2.889}}, "Te": {"Ge": {"number": 0.949, "median_distance_angstrom": 2.705}, "Sb": {"number": 1.29, "median_distance_angstrom": 2.889}, "Te": {"number": 0.045, "median_distance_angstrom": 2.837}}}, "spectrum": {"note": "Near and below the gap it includes the defect states that so fast a quench leaves. There one cell's transition can dominate, and so coarse a mesh can exaggerate it. Points that those lowest transitions dominate are left out.", "photon_energy_ev": [0.9, 1.4, 1.9, 2.4, 2.9, 3.4], "epsilon_2": [12.505, 17.665, 21.514, 22.426, 20.802, 17.485]}, "each_cells_hse06_gap_between_levels_at_gamma_ev": [0.715, null, 0.434, 0.51], "hse06_shift_of_the_spectrum_ev": 0.223, "each_cells_refractive_index": [5.369, 5.081, 5.334, 5.385], "notes_on_the_results": {"why_null": "Values of youngs_modulus_gpa and reuss_lower_bound_on_youngs_modulus_gpa that aren't known to be sound are left out.", "remarks": ["3 of the 6 melts showed Bragg peaks at first, and ended amorphous only when cooled again, faster.", "2 of the 6 melts ended with crystallites or stacked layers, and are left out.", "Cell 2 gave no response to a field. As VASP had left it, its gap in r²SCAN is under 0.25 eV, which is too narrow for a finite field.", "Cell 3 gave no response to a field. As VASP had left it, its gap in r²SCAN is under 0.25 eV, which is too narrow for a finite field.", "HSE06's highest filled and lowest empty levels at Γ may be a defect's.", "HSE06's shift is how much further apart it puts the six levels on each side of the gap, on average, than r²SCAN does.", "Tauc's line is fitted to the cells' mean r²SCAN spectrum of independent electrons, raised by HSE06's shift, where α is 100,000 to 400,000 cm⁻¹.", "The cells that have a spectrum have a mean density of 5.841 g/cm³.", "These cells' mean spectrum absorbs at the index's wavelength (α is about 80,000 cm⁻¹), so that figure is the real part."]}, "run_times": ["melt and quench on a learned NEP in LAMMPS, and an anneal on PET-MAD-S 1.6, 6 runs (98 to 102 atoms): 743 to 1,766 s each on 4 vCPUs (AMD EPYC, Intel Xeon).", "r²SCAN+rVV10 relaxation in our DFT code, 4 runs (98 to 102 atoms): 56 to 362 s each on 8 vCPUs (AMD EPYC).", "r²SCAN optical spectrum and HSE06 levels in our DFT code, 4 runs (98 to 102 atoms): 160 to 199 s each on 16 vCPUs (AMD EPYC, Intel Xeon)."]}